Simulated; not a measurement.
{"fragment": "CH2N(CH2)CHCH", "formula": "C4H6N", "face": "δ-Ni₂Si(100)", "about": "Part of a network of reactions for the thermal atomic layer deposition of Ni2Si on itself. The slab was cut from the crystal at rev-vdW-DF2's lattice (a = 5.016, b = 3.715, c = 7.040 Å), and is 6.9 Å thick, with its lowest 44% of atoms held and Ni outermost. In rev-vdW-DF2 it had the lowest surface energy, by only 1 to 3%, of 57 endings of 9 low-index faces that aren't polar, each in its smallest cell, at chemical potentials midway between those of the film's equilibria with its two neighbouring solids. In rev-vdW-DF2's tests of this slab with Cl, CO and an adatom, a finer k-mesh than the energies' moved an energy of adsorption by up to 0.007 eV (0.5%), a wider cell (where the site was the same) by 0.009 eV (0.7%), and more held layers by 0.07 eV (5.0%), where the percentages are of those energies' mean size. The film is taken to be this form of the crystal, though it may grow in another, or be amorphous.", "method": "Plane-wave PAW DFT. rev-vdW-DF2 made the structures and vibrations, from starts that learned potentials proposed, and r²SCAN+rVV10, optB88-vdW and RPBE are single points on those structures. optB88-vdW is close kin to rev-vdW-DF2, so their agreement shows little, and RPBE has no dispersion, so it binds large fragments too weakly. A star marks what is adsorbed. Each fragment is alone in its cell on a clean face, where a film that grows is crowded and rough. Energies are electronic, with no zero-point energy unless they say so. The slab is Ni48Si24, with its lowest 32 atoms held, in a cell of 1.05 nm² by 22.5 Å, with a dipole correction. Its k-mesh is 2×2 shifted for structures and 3×3 for energies, which are extrapolated from a Gaussian smearing of 0.2 eV. Each energy had a search for lower electronic states. rev-vdW-DF2's also tested for a magnet, and the other methods have spin only where it found one. Free molecules and solids were relaxed in rev-vdW-DF2 too, in cells and meshes of their own, and each method has one cutoff for them and the slab. Atoms count as bonded within 1.22 times the sum of their covalent radii plus 0.1 Å, and hollows of different stacking aren't told apart. Wavenumbers are with the slab held still, so by the reduced mass the stretch of a bond to one of its atoms is too low, by up to about half where that atom is much the lighter.", "search": "The learned potential PET-MAD relaxed 112 starts, which were made by docking it at random sites. It then tried 96 changes to the lowest. Another learned potential relaxed 144 more starts. DFT relaxed 5 of the proposed structures.", "known_errors": ["Against 9 binding energies of H, O and small molecules on Ru, Rh and Ir, derived from measurements, the mean absolute error was 0.33 eV (29% of the mean size) in rev-vdW-DF2, 0.49 (43%) in r²SCAN+rVV10, 0.33 (29%) in optB88-vdW and 0.29 (25%) in RPBE. In rev-vdW-DF2, all of them were too strong. RPBE's error is mostly that of NH₃ and two alkanes, which it binds too weakly or not at all. In rev-vdW-DF2, 7 differences between them of over 0.2 eV (0.61 on average) were 25% off, and 100% had the right sign. So rev-vdW-DF2 missed our pass mark (0.2 eV and 25%, with differences under 50% off and 85% right in sign). Trends between faces are barely tested. No measured case had a halogen, a precursor or a large ligand, or was on Mo or a compound.", "A random 75 early fragments were searched again, about three times as hard and from another seed. In rev-vdW-DF2 that found a state over 0.1 eV lower (3% of a mean formation energy) in 6 of them, by at most 0.8 eV. The larger ones among them had had about 50 to 65 starts on PET-MAD, where later ones have 112."], "first_starts_that_became_something_else_on_PET-MAD": {"cyclo[CH2CH2N(CHCH)]*": 3, "cyclo[CH2CHCHN(CH2)]*": 2}, "formation_energy_eV": {"reaction": "4 CH4(g) + NH3(g) → CH2N(CH2)CHCH* + 6.5 H2(g)", "rev-vdW-DF2": 4.63, "r²SCAN+rVV10": 5.11, "optB88-vdW": 4.6, "RPBE": 6.5, "range": "1.90 eV, 36% of their mean size (0.51 eV without RPBE)", "signs": "agree"}, "in_rev-vdW-DF2": {"bonded": "C to 1 Ni and 1 Si; C to 1 Ni (×2); C to 1 Si", "bonds_to_the_slab_Å": {"C1–Si(s)": [1.89], "C1–Ni(s)": [2.05], "C3–Ni(s)": [2.34], "C6–Si(s)": [2.0], "C9–Ni(s)": [1.99]}, "own_bonds_Å": {"C1–C3": 1.41, "C3–N5": 1.38, "N5–C6": 1.45, "N5–C9": 1.42}, "bader_charge_e": -1.27, "bader_charges_e": {"C1": -0.78, "C3": 0.36, "N5": -1.09, "C6": -0.2, "C9": 0.2}, "work_function_eV": {"clean": 4.95, "with_it": 4.37}, "d_band_centre_of_the_bonded_atoms_when_clean_eV": -1.33, "largest_move_of_a_slab_atom_Å": 0.26, "poses_and_their_eV_above_it_on_the_structures_mesh": [["C to 1 Ni and 1 Si; C to 1 Ni (×2); C to 1 Si", 0.0], ["C to 1 Ni and 1 Si; C to 1 Ni (×2); N to 1 Ni; C to 1 Si", 0.04], ["C to 2 Ni; C to 1 Ni (×3); N to 1 Ni", 0.05], ["C to 2 Ni; C to 1 Ni (×3)", 0.1], ["C to 2 Ni; C to 1 Ni (×2)", 0.23]], "structure_Å": "C1 0.00 0.00 1.23; H2 0.70 -0.70 1.69; C3 -0.24 1.19 1.94; H4 0.48 1.52 2.71; N5 -1.38 1.96 1.92; C6 -2.64 1.44 1.43; H7 -2.66 0.35 1.52; H8 -3.45 1.89 2.03; C9 -1.28 3.37 1.97; H10 -0.34 3.70 2.41; H11 -2.16 3.83 2.45; Si(s) -0.49 -0.41 -0.55; Ni(s) 1.15 1.23 0.06; Si(s) -2.93 1.99 -0.47; Ni(s) -1.41 3.85 0.03"}, "run_times": ["a search for a fragment's poses with the learned potential PET-MAD (83 atoms): 521 s on 16 vCPUs (AMD EPYC).", "relaxations with a learned potential, and not DFT (83 atoms): 25 s on one shared H100.", "rev-vdW-DF2 relaxation of a slab, 6 runs (72 to 83 atoms): 23 to 259 s each on 16 vCPUs (AMD EPYC, Intel Xeon).", "rev-vdW-DF2 single point on a slab, with a search for lower electronic states, 4 runs (72 to 83 atoms): 21 to 259 s each on 16 vCPUs (AMD EPYC, Intel Xeon).", "r²SCAN+rVV10 single point on a slab, with a search for lower electronic states, 2 runs (72 to 83 atoms): 89 to 295 s each on 16 vCPUs (AMD EPYC, Intel Xeon).", "optB88-vdW single point on a slab, with a search for lower electronic states, 2 runs (72 to 83 atoms): 32 to 37 s each on 16 vCPUs (AMD EPYC).", "RPBE single point on a slab, with a search for lower electronic states, 2 runs (72 to 83 atoms): 26 to 60 s each on 16 vCPUs (AMD EPYC, Intel Xeon).", "rev-vdW-DF2 force constants of an adsorbate by finite differences in the DFT code, 2 runs (83 atoms): 422 to 502 s each on 16 vCPUs (AMD EPYC, Intel Xeon)."]}